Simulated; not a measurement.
{"formula": "Mg2GeSe4", "space_group": "Pnma", "property": "the gap and the moments in a hybrid functional", "method": {"name": "a hybrid functional, starting from the crystal as relaxed in r²SCAN", "program": "dft", "settings": {"hybrid": "r2SCANh"}, "run_in": "r²SCANh", "as_run": ["The DFT code calculated the crystal as relaxed in r²SCAN, with no atom moved, in r²SCANh, which has 10% exact exchange at every range, with the rest of exchange and correlation from r²SCAN."], "in_general": "Bands and any moments are made self-consistent in the hybrid from the ground state's magnetic order, with atoms held and without spin–orbit coupling. The less a crystal screens, the more exact exchange it needs. In our tests against 125 nonmagnetic solids' measured gaps, HSE06 was mostly nearer where PBE0 gave under 5 eV, which averaged 0.5 too wide. PBE0 was nearer above. Beyond 6.5 eV both fell short. The DFT code gives the levels and the moments, and our own scripts find the band edges among them."}, "notes": ["The DFT code calculated the crystal as relaxed in r²SCAN, with no atom moved, in r²SCANh, which has 10% exact exchange at every range, with the rest of exchange and correlation from r²SCAN."], "structure": {"cell": {"a": 13.503, "b": 7.856, "c": 6.341}, "sites": [["Mg", "4a", 0, 0, 0], ["Mg", "4c", 0.2312, 0.25, 0.4968], ["Ge", "4c", 0.4116, 0.25, 0.9108], ["Se", "4c", 0.0709, 0.25, 0.748], ["Se", "4c", 0.4073, 0.25, 0.2787], ["Se", "8d", 0.168, 0.5157, 0.2458]], "relaxed_in": "r²SCAN", "starting_structure": "a calculated one from the Materials Project"}, "values": {"band_gap_by_r²SCANh_in_eV": 2.45}, "notes_on_the_results": {"notes": ["Band gap (r²SCANh): 2.45 eV, indirect, from Γ to a point near k = (0, 0, 0.33). The least direct gap is 2.59 eV, at a point near k = (0, 0, 0.3). r²SCAN's own gap is 1.87 eV, and its least direct gap is 2.02 eV. Here k is in the reciprocal axes of the conventional cell."]}, "run_times": {"this_calculation": ["r²SCANh single point with band energies (28 atoms, 18 k-points, bands at 7 k-points): 34 s on 32 vCPUs (AMD EPYC)."]}}